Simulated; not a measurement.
{"formula": "AuRhCl4", "space_group": "C2/c", "property": "effective masses", "method": {"name": "r²SCAN+rVV10 without spin–orbit coupling or phonons, as the bare bands' conductivity masses, averaged over each edge's carriers at 300 K", "program": "The DFT code and BoltzTraP2 26.3.1"}, "notes": ["A carrier's mass is the harmonic mean over directions.", "The distance to the next band is the least at one k-point, among the states within 0.1 eV of the edge.", "Spin–orbit coupling on its heavy atoms can change the masses markedly.", "Coordinates of k are in the reciprocal axes of the conventional cell.", "The remaining notes are on the crystal's structure and ground state.", "In our tests on compounds of Rh, Ir, Pd, Pt or Au with oxygen or a halogen, the gap in r²SCAN+rVV10 was typically 30 to 50% narrower than HSE06's, which may itself be too wide."], "caution": "Some of these results are doubtful; see the notes after them.", "structure": {"cell": {"a": 6.615, "b": 16.237, "c": 5.986, "beta": 89.98}, "sites": [["Au", "4e", 0, 0.1559, 0.25], ["Rh", "4e", 0, 0.5526, 0.25], ["Cl", "8f", 0.2006, 0.4517, 0.0728], ["Cl", "8f", 0.1927, 0.3434, 0.5821]], "relaxed_in": "r²SCAN+rVV10", "starting_structure": "a calculated one from the Alexandria database"}, "values": {"electron_mass_mₑ": 5.5, "electron_masses_by_direction_mₑ": {"at 5° from [10−1]": 2.9, "along b": 8.5, "at 11° from [101]": 12}, "electron_mass_within_layers_mₑ": 4.7, "electron_density_of_states_mass_mₑ": 9.3, "effective_density_of_conduction_states_at_300_K_per_cm3": 7.1e+20, "conduction_bottom_at": "near k = (0.37, 0.92, 0.46)", "distance_to_the_next_conduction_band_eV": 0.0, "hole_mass_mₑ": 6.0, "hole_masses_by_direction_mₑ": {"at 4° from [10−1]": 2.8, "at 2° from [101]": 9.2, "along b": 31}, "hole_mass_within_layers_mₑ": 4.3, "hole_density_of_states_mass_mₑ": 13, "effective_density_of_valence_states_at_300_K_per_cm3": 1.2e+21, "valence_top_at": "near k = (0.1, 0.75, −0.38)", "distance_to_the_next_valence_band_eV": 0.0}, "ground_state": {"method": "r²SCAN+rVV10", "program": "dft", "energy_above_hull_meV_per_atom": 70, "magnetic_order": "none"}, "notes_on_the_results": {"notes": ["HSE06 puts the conduction bottom near k = (0.35, 1, 0.46), so the electrons' masses may differ from these.", "HSE06 puts the valence top near k = (0.41, 0.85, 0.11), so the holes' masses may differ from these."], "on_the_method": {"known_error": "We have no test on bands as narrow as its electrons' and holes', whose masses depend strongly on the functional, and whose real carriers often hop as small polarons."}}, "run_times": {"this_property": ["r²SCAN+rVV10 single point with band energies, 5 runs (12 atoms, 32 k-points): from 9 s (bands at 300 k-points) to 29 s (bands at 320 k-points) on 16 vCPUs, summing to 75 s.", "r²SCAN+rVV10 single point with band energies (12 atoms, 32 k-points, bands at 2 k-points): 10 s on 4 vCPUs (Intel Xeon).", "BoltzTraP2, band interpolation and Boltzmann transport (12 atoms, 10 bands, 573 irreducible k-points): 6 s on 4 vCPUs (AMD EPYC).", "Together these used 21 vCPU-minutes."]}}